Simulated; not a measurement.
{"formula": "Sc2Pd2Ge3", "space_group": "Cmcm", "property": "orbital make-up of the electronic states", "method": {"name": "r²SCAN, with Löwdin's projections of the states", "program": "our DFT code", "known_error": "In our tests on 61 crystals, our DFT code and VASP agreed within 0.05 eV on a centre and 1 point on a share nine times in ten, but another choice of orbitals often changes a share by 10 to 60% of itself, and typically moves a centre by 0.1 eV, or by 0.3 for an early metal's d and 0.7 for a metal's p."}, "notes": ["Our DFT code projects the states on free atoms' orbitals, made orthogonal by Löwdin's method, and our own script averages over energy, so counts and shares are approximate.", "A shell's centre is the mean energy of the middle 80% of its filled states, over all its element's atoms, and its marks are the means around their 10% and 90% points. Its count includes its share of the bonds, so a formally empty shell has one too.", "Energies are from the Fermi level, and states are counted down to −12 eV, or −17 for Sc 3d, Ge 4s and Ge 4p. A shell may have gaps between its marks, so its centre is a mean and needn't be a level. Weight in a distant band can pull a mark far out, and the centre too.", "Densities of states are of both spins, and are converged to about 5%, except beside narrow peaks and in dips. Those at the Fermi level are averaged over about 0.1 eV, so beside a steep edge they take in its tail.", "The rest of the states lies in shells that aren't named, such as most elements' outer s, or in no orbital, as between the atoms. Most metals' empty p shells aren't projected on, so their neighbours' counts and shares take in part of that weight.", "The d shell of Sc is wide enough to take in part of the neighbours' states, so its weight in the filled states and at the Fermi level can be too high."], "structure": {"cell": {"a": 4.027, "b": 17.623, "c": 6.926}, "sites": [["Sc", "4c", 0, 0.0525, 0.25], ["Sc", "4c", 0, 0.8462, 0.25], ["Pd", "8f", 0, 0.306, 0.5472], ["Ge", "4c", 0, 0.224, 0.25], ["Ge", "8f", 0, 0.4372, 0.0675]], "relaxed_in": "r²SCAN", "starting_structure": "a calculated one from the Alexandria database"}, "values": {"filled_shells": {"Sc 3d": {"electrons_per_atom": 1.9, "centre_eV": -2.12, "lower_mark_eV": -6.6, "upper_mark_eV": -0.3}, "Pd 4d": {"electrons_per_atom": 9.3, "centre_eV": -3.95, "lower_mark_eV": -5.6, "upper_mark_eV": -2.1}, "Ge 4s": {"electrons_per_atom": 1.4, "centre_eV": -9.43, "lower_mark_eV": -11.7, "upper_mark_eV": -3.8}, "Ge 4p": {"electrons_per_atom": 3.1, "centre_eV": -3.69, "lower_mark_eV": -7.1, "upper_mark_eV": -1.0}}, "states_at_the_fermi_level_per_eV_per_atom": 0.51, "mean_states_per_eV_per_atom_in_ranges_from_the_fermi_level": {"−1.5 to 0 eV": 0.43, "−0.3 to 0 eV": 0.43, "0 to 0.3 eV": 0.54, "0 to 1.5 eV": 0.47}, "shares_at_the_fermi_level_percent": {"Sc 3d": 44, "Ge 4p": 28, "Pd 4d": 21, "Ge 4s": 1, "the rest": 6}, "states_at_the_fermi_level_per_eV_per_atom_of_its_element": {"Sc 3d": 0.78, "Pd 4d": 0.37, "Ge 4s": 0.017, "Ge 4p": 0.34}}, "ground_state": {"method": "r²SCAN", "program": "our DFT code", "energy_above_hull_meV_per_atom": 64, "magnetic_order": "none"}, "notes_on_the_results": {"notes": ["Within 1.5 eV of the Fermi level the density of states, per eV and atom and averaged over about 0.1 eV, is highest (0.72) at +1.15 eV. Within 1.5 eV of the Fermi level it is lowest (0.25) at +0.55 eV."]}, "run_times": {"this_property": ["Our DFT code, r²SCAN single point with density of states (14 atoms, 405 k-points, 2,890-point k-mesh for the density of states): 2.1 min on 16 vCPUs (Intel Xeon)."]}}